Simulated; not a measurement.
{"fragment": "MoO((CH3)3CN)", "formula": "MoC4H9NO", "face": "Mo(110)", "about": "Part of a network of reactions for the thermal atomic layer deposition of Mo on itself. The slab was cut from the crystal at rev-vdW-DF2's lattice (a = 3.149 Å), and is 6.7 Å thick, with its lowest 50% of atoms held. In rev-vdW-DF2's tests of this slab with Cl, CO and an adatom, a finer k-mesh than the energies' moved an energy of adsorption by up to 0.03 eV (1.5%), a wider cell (where the site was the same) by 0.02 eV (0.8%), and more held layers by 0.02 eV (0.9%), where the percentages are of those energies' mean size. ", "method": "Plane-wave PAW DFT. rev-vdW-DF2 made the structures and vibrations, from starts that learned potentials proposed, and r²SCAN+rVV10, optB88-vdW and RPBE are single points on those structures. optB88-vdW is close kin to rev-vdW-DF2, so their agreement shows little, and RPBE has no dispersion, so it binds large fragments too weakly. A star marks what is adsorbed. Each fragment is alone in its cell on a clean face, where a film that grows is crowded and rough. Energies are electronic, with no zero-point energy unless they say so. The slab is Mo64, with its lowest 32 atoms held, in a cell of 1.12 nm² by 25 Å, with a dipole correction. Its k-mesh is 2×2 shifted for structures and 3×3 for energies, which are extrapolated from a Gaussian smearing of 0.2 eV. Each energy had a search for lower electronic states. rev-vdW-DF2's also tested for a magnet, and the other methods have spin only where it found one. Free molecules and solids were relaxed in rev-vdW-DF2 too, in cells and meshes of their own, and each method has one cutoff for them and the slab. Atoms count as bonded within 1.22 times the sum of their covalent radii plus 0.1 Å, and hollows of different stacking aren't told apart. Wavenumbers are with the slab held still, so by the reduced mass the stretch of a bond to one of its atoms is too low, by up to about half where that atom is much the lighter.", "search": "The learned potential PET-MAD relaxed 64 starts, which were made by docking it at random sites. It then tried 32 changes to the lowest. Another learned potential relaxed 96 more starts. DFT relaxed 5 of the proposed structures.", "known_errors": ["Against 9 binding energies of H, O and small molecules on Ru, Rh and Ir, derived from measurements, the mean absolute error was 0.33 eV (29% of the mean size) in rev-vdW-DF2, 0.49 (43%) in r²SCAN+rVV10, 0.33 (29%) in optB88-vdW and 0.29 (25%) in RPBE. In rev-vdW-DF2, all of them were too strong. RPBE's error is mostly that of NH₃ and two alkanes, which it binds too weakly or not at all. In rev-vdW-DF2, 7 differences between them of over 0.2 eV (0.61 on average) were 25% off, and 100% had the right sign. So rev-vdW-DF2 missed our pass mark (0.2 eV and 25%, with differences under 50% off and 85% right in sign). Trends between faces are barely tested. No measured case had a halogen, a precursor or a large ligand, or was on Mo or a compound.", "In all 26 whole reactions that were checked against tabulated enthalpies (of metal halides, carbonyls and RuO₄), all four methods put the way from the gaseous precursor to the film too far uphill, by a mean 1.6 to 1.9 eV a molecule (47% to 57% of the mean size). Their spread doesn't show this error, and how it's shared among the steps is unknown.", "A random 75 early fragments were searched again, about three times as hard and from another seed. In rev-vdW-DF2 that found a state over 0.1 eV lower (3% of a mean formation energy) in 6 of them, by at most 0.8 eV. The larger ones among them had had about 50 to 65 starts on PET-MAD, where later ones have 112."], "formation_energy_eV": {"reaction": "Mo(solid) + 4 CH4(g) + NH3(g) + H2O(g) → MoO((CH3)3CN)* + 6 H2(g)", "rev-vdW-DF2": 0.18, "r²SCAN+rVV10": 0.33, "optB88-vdW": -0.03, "RPBE": 2.55, "range": "2.58 eV, 334% of their mean size (0.36 eV without RPBE)", "signs": "too near zero to tell"}, "in_rev-vdW-DF2": {"bonded": "Mo to 4 Mo; N to 3 Mo; O to 3 Mo", "bonds_to_the_slab_Å": {"Mo1–Mo(s)": [2.41, 2.5, 2.89, 2.9], "N15–Mo(s)": [2.09, 2.12, 2.12], "O16–Mo(s)": [2.1, 2.11, 2.22]}, "own_bonds_Å": {"C2–C6": 1.53, "C6–C7": 1.53, "Mo1–C11": 2.49, "C6–C11": 1.54, "Mo1–H12": 2.08, "Mo1–H13": 2.17, "C6–N15": 1.48, "Mo1–O16": 2.07}, "bader_charge_e": -1.74, "bader_charges_e": {"Mo1": 0.36, "C2": 0.01, "C6": 0.36, "C7": 0.0, "C11": -0.09, "N15": -1.22, "O16": -1.13}, "work_function_eV": {"clean": 4.84, "with_it": 3.82}, "d_band_centre_of_the_bonded_atoms_when_clean_eV": -0.21, "largest_move_of_a_slab_atom_Å": 0.17, "wavenumbers_cm-1": "68 87 104 134 163 213 216 225 260 268 303 326 348 378 393 452 463 489 523 550 768 866 907 913 967 975 1049 1136 1179 1228 1251 1338 1358 1371 1414 1422 1434 1436 1522 2519 2759 2913 2918 2979 2987 2994 2995 3002", "poses_and_their_eV_above_it_on_the_structures_mesh": [["Mo to 4 Mo; N to 3 Mo; O to 3 Mo", 0.0], ["Mo to 4 Mo; N to 3 Mo; O to 3 Mo", 0.3], ["Mo to 4 Mo; N to 2 Mo; O to 3 Mo", 0.41], ["Mo to 4 Mo; N to 3 Mo; O to 2 Mo", 0.59]], "structure_Å": "Mo1 0.00 0.00 1.91; C2 -2.92 3.05 3.47; H3 -3.45 2.14 3.12; H4 -2.89 3.05 4.57; H5 -3.51 3.92 3.14; C6 -1.51 3.11 2.89; C7 -0.80 4.38 3.37; H8 -0.77 4.42 4.47; H9 0.24 4.43 2.99; H10 -1.33 5.27 3.00; C11 -0.71 1.88 3.38; H12 0.26 1.87 2.78; H13 -1.36 0.98 3.28; H14 -0.41 1.95 4.44; N15 -1.56 3.06 1.41; O16 0.30 -1.98 1.39; Mo(s) -1.09 -1.21 0.00; Mo(s) -1.88 1.37 0.16; Mo(s) 1.84 -1.32 0.11; Mo(s) 0.91 1.26 0.06; Mo(s) -2.87 3.99 0.07; Mo(s) -0.09 3.83 0.10; Mo(s) -0.01 -3.76 0.09"}, "notes_on_the_results": {"doubts": ["It has a ligand that touches its Mo only by another atom than the usual N, which is 3.47 Å away."]}, "run_times": ["a search for a fragment's poses with the learned potential PET-MAD (80 atoms): 266 s on 16 vCPUs (AMD EPYC).", "relaxations with a learned potential, and not DFT (80 atoms): 18 s on one shared H100.", "rev-vdW-DF2 relaxation of a slab, 6 runs (64 to 80 atoms): 29 to 249 s each on 16 vCPUs (AMD EPYC).", "rev-vdW-DF2 single point on a slab, with a search for lower electronic states, 3 runs (64 to 80 atoms): 20 to 281 s each on 16 vCPUs (AMD EPYC).", "r²SCAN+rVV10 single point on a slab, with a search for lower electronic states, 2 runs (64 to 80 atoms): 142 to 166 s each on 16 vCPUs (AMD EPYC).", "optB88-vdW single point on a slab, with a search for lower electronic states, 2 runs (64 to 80 atoms): 41 to 51 s each on 16 vCPUs (AMD EPYC).", "RPBE single point on a slab, with a search for lower electronic states, 2 runs (64 to 80 atoms): 45 to 58 s each on 16 vCPUs (AMD EPYC).", "rev-vdW-DF2 force constants of an adsorbate by finite differences in the DFT code, 3 runs (80 atoms): 447 to 636 s each on 16 vCPUs (AMD EPYC)."]}